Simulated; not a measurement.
{"formula": "GaCrSbO6", "space_group": "P4_2nm", "property": "dielectric response", "method": {"name": "r²SCAN+U (U = 1 eV on Cr) finite displacements for the vibrations and the Born charges, by forces and Berry phases, and HSE06 perturbation theory for the electronic permittivity, at 0 K, in its magnetic order", "program": "dft", "known_error": "In our tests of this method on magnetic insulators in which HSE06 gave a value, most of them with a U, the electronic permittivity was typically 5% from the measured one (12 crystals, whose mean errors reached 10%), and the static one typically 7% (15, many measured at room temperature, whose mean errors reached 21%)."}, "notes": ["Perturbation theory here doesn't take r²SCAN with spin, so the electronic permittivity is HSE06's, on the same structure.", "The indices and the reflectance, at normal incidence, hold well below the gap and above the vibrations, and the polarisability is by Clausius and Mossotti's relation. A single permittivity is a mean over directions, and the single index and the reflectance follow from the mean electronic permittivity. The principal indices are listed lowest first, and the birefringence is their spread.", "Tensors have x along a and y in the plane of a and b, and a Born tensor is that of the atom at its site's listed position, with a row for each direction of the field. An element's sites are numbered in the structure's order.", "The listed frequencies are harmonic, at Γ and transverse, with each degenerate set given once. Stability away from Γ wasn't calculated.", "The static permittivity is for a cell that keeps its shape, so it leaves out any part from a piezoelectric strain.", "The values leave out spin–orbit coupling.", "The remaining notes are on the crystal's structure and ground state.", "r²SCAN+U can choose the wrong magnetic order, or give one to a crystal that really has none."], "caution": "Some of these results are doubtful; see the notes after them.", "values": {"static_permittivity": 20.5, "electronic_permittivity": 5.19, "ionic_permittivity": 15.3, "refractive_index": 2.28, "principal_refractive_indices": [2.257, 2.257, 2.323], "birefringence": 0.066, "reflectance_below_the_gap": 0.152, "electronic_polarisability_Å3_per_formula_unit": 12.9, "static_permittivity_tensor": [[23.4, 0, 0], [0, 23.4, 0], [0, 0, 14.6]], "electronic_permittivity_tensor": [[5.09, 0, 0], [0, 5.09, 0], [0, 0, 5.39]], "born_charges_e": [{"site": "Ga", "mean": 3.72, "tensor": [[3.67, -0.18, 0], [-0.18, 3.67, 0], [0, 0, 3.8]]}, {"site": "Cr", "mean": 5.31, "tensor": [[5.23, -1.26, 0], [-1.26, 5.23, 0], [0, 0, 5.46]]}, {"site": "Sb", "mean": 5.6, "tensor": [[5.57, -0.21, 0], [-0.21, 5.57, 0], [0, 0, 5.66]]}, {"site": "O1", "mean": -2.44, "tensor": [[-2.31, -0.86, 0.56], [-0.86, -2.31, 0.56], [0.57, 0.57, -2.69]]}, {"site": "O2", "mean": -2.28, "tensor": [[-1.93, -0.54, -0.39], [-0.54, -1.93, -0.39], [-0.43, -0.43, -2.96]]}, {"site": "O3", "mean": -2.6, "tensor": [[-2.99, -1.65, -0.23], [-1.65, -2.99, -0.23], [-0.11, -0.11, -1.81]]}], "infrared_active_frequencies_cm-1": [112, 158, 225, 240, 288, 290, 316, 325, 356, 372, 393, 460, 466, 506, 558, 565, 597, 604, 638, 638, 739, 761], "permittivity_that_each_adds": [0.0, 0.54, 0.54, 6.01, 0.02, 0.04, 0.12, 2.78, 0.34, 0.34, 0.09, 2.66, 0.6, 0.02, 0.25, 0.03, 0.05, 0.01, 0.88, 0.0, 0.0, 0.01], "other_optical_frequencies_cm-1": [147, 183, 244, 261, 272, 327, 376, 398, 433, 546, 619, 654, 682, 718, 793], "highest_polar_longitudinal_frequency_cm-1": 806}, "structure": {"cell": {"a": 4.528, "c": 9.055}, "sites": [["Ga", "2a", 0, 0, 0], ["Cr", "2a", 0, 0, 0.3319], ["Sb", "2a", 0, 0, 0.6651], ["O", "4c", 0.1921, 0.1921, 0.1686], ["O", "4c", 0.1942, 0.1942, 0.4945], ["O", "4c", 0.2029, 0.2029, 0.8325]], "relaxed_in": "r²SCAN+U (U = 1 eV on Cr)", "starting_structure": "a calculated one from the Alexandria database"}, "ground_state": {"method": "r²SCAN+U", "program": "dft", "energy_above_hull_meV_per_atom": 27, "magnetic_order": "antiferromagnetic", "kind_of_order_is_decided_in_this_method": false}, "notes_on_the_results": {"notes": ["Of the 15.3 that the ions add to the mean permittivity, 6.01 comes from the vibration at 240 cm⁻¹ (kinetic energy 78% O and 18% Sb), 2.78 from that at 325 cm⁻¹ (60% O and 35% Cr) and 2.66 from that at 460 cm⁻¹ (60% O and 37% Cr). The lowest vibration that adds 0.1 or more is at 158 cm⁻¹ (45% Ga, 34% Cr and 13% Sb), and adds 0.54. The polar vibrations' mean frequency, weighted by what each adds and taken over inverse squares, is 285 cm⁻¹.", "The lowest optical vibration's kinetic energy is 59% Sb and 29% Ga, and the highest one's 100% O.", "Where the gap without exact exchange is narrow or closed, as it is here, HSE06's electronic permittivity can be far off.", "For comparison, the crystal was relaxed again and calculated wholly in PBEsol, with a U of 2.8 eV on Cr. Its volume there is 0.5% larger. Its gap on the k-mesh is then 0.64 eV. That gives a mean electronic permittivity of 7.05 and a static one of 22.7, with the lowest vibration at 111 cm⁻¹. That relaxation, and any run in PBEsol with phonons or Berry phases, count in this record's times, but not in its values.", "The remaining notes are on the crystal's structure and ground state.", "The magnetic order is undecided, since the lowest states are too close to rank with confidence.", "The gap depends on the order: in r²SCAN+U and on the same k-points, another state, with a net moment of 2.0 μB per formula unit, has a gap that is 0.29 eV narrower.", "In our tests on oxides of tetravalent or pentavalent Cr, so narrow a gap in r²SCAN with a U was typically a quarter of HSE06's. So it may be several times too narrow, though the only one that we could set against measurement was too wide."]}, "run_times": {"this_property": ["r²SCAN+U finite-difference Γ-point phonons with their ground state (36 atoms, 75 k-points, spin-polarised): 12 min on 16 vCPUs (AMD EPYC).", "r²SCAN+U single point with Berry-phase polarisation, 22 runs (36 atoms, 6×6×6 k-mesh, spin-polarised): 48 s to 5.2 min each on 16 vCPUs, summing to 60 min.", "HSE06 single point (36 atoms, 32 k-points, spin-polarised): 5.0 min on 16 vCPUs (AMD EPYC).", "HSE06 DFPT permittivity and Born charges with their ground state (36 atoms, 32 k-points, further k-points of its own for the field's response, spin-polarised): 21 min on 32 vCPUs (Intel Xeon).", "PBEsol+U single point, 2 runs (36 atoms, 32 k-points, spin-polarised): 21 to 26 s each on 4 vCPUs (AMD EPYC).", "PBEsol+U single point, 2 runs (36 atoms, spin-polarised): 19 s (100 k-points) and 20 s (128 k-points) on 16 vCPUs (AMD EPYC).", "PBEsol+U search for the lowest filling of the orbitals (36 atoms, 9 k-points, spin-polarised, light settings): 1.7 min on 4 vCPUs (AMD EPYC).", "PBEsol+U relaxation (36 atoms, 75 k-points, spin-polarised, 6 steps): 25 s on 16 vCPUs (AMD EPYC).", "PBEsol+U single point with band energies, 2 runs (36 atoms, 100 k-points, spin-polarised): 30 s (bands at 18 k-points) and 38 s (bands at 38 k-points) on 16 vCPUs (AMD EPYC).", "PBEsol+U DFPT Γ-point phonons, permittivity and Born charges with their ground state (36 atoms, 75 k-points, further k-points of its own for the field's response, spin-polarised): 3.4 min on 16 vCPUs (AMD EPYC).", "Together these used 33 vCPU-hours."]}}